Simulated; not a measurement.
{"formula": "KNaLaNbO5", "space_group": "P4/nmm", "property": "spin–orbit splittings at the band edges", "method": {"name": "r²SCAN with spin–orbit coupling", "program": "dft", "known_error": "In our tests on 11 semiconductors with no atom heavier than tellurium, r²SCAN's split-off energies were typically 5% under the measured ones (in Carrier and Wei, arXiv:cond-mat/0403409), while its gaps are usually too narrow, and its spin splittings have had only one test against measurement (Sakano et al., arXiv:1205.3005)."}, "notes": ["The bands, and so the gap, were made self-consistent with spin–orbit coupling, with no atom moved.", "The crystal has an inversion, which with time reversal keeps every level twofold, so no band's spins are split.", "The remaining notes are on the crystal's structure and ground state.", "In a wide-gap oxide of Ti, V, Nb, Ta, Mo or W, the gap in r²SCAN is typically 0 to 15% below the measured edge of absorption, by our tests."], "values": {"r²SCAN_gap_without_the_coupling_eV": 4.05, "r²SCAN_gap_with_the_coupling_eV": 4.05, "valence_top_at": "R", "conduction_bottom_at": "Z", "valence_spin_splitting_meV": 0, "valence_spin_splitting_coefficient_α_eV_Å": 0, "conduction_spin_splitting_meV": 0, "conduction_spin_splitting_coefficient_α_eV_Å": 0}, "structure": {"origin_choice": 2, "cell": {"a": 5.796, "c": 8.271}, "sites": [["K", "2a", 0.75, 0.25, 0], ["Na", "2c", 0.25, 0.25, 0.2413], ["La", "2b", 0.75, 0.25, 0.5], ["Nb", "2c", 0.25, 0.25, 0.747], ["O", "2c", 0.25, 0.25, 0.9686], ["O", "8j", 0.0216, 0.0216, 0.6762]], "relaxed_in": "r²SCAN", "starting_structure": "a measured one from the Crystallography Open Database"}, "ground_state": {"method": "r²SCAN", "program": "dft", "energy_above_hull_meV_per_atom": 0, "magnetic_order": "none"}, "notes_on_the_results": {"notes": ["Without the coupling, neither edge is a threefold level that lies clear of the other bands, so no split-off energy is given."]}, "run_times": {"this_property": ["r²SCAN+SOC single point with band energies (18 atoms, 36 k-points, with a search for the band edges over many further k-points): 12 s on 16 vCPUs (AMD EPYC)."]}}